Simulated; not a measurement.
{"formula": "TiOCl", "space_group": "Pmmn", "property": "the elastic constants, and the bulk, shear and Young's moduli", "method": {"name": "small strains, starting from the crystal as relaxed in r²SCAN", "program": "VASP 6.6.1", "run_in": "r²SCAN", "as_run": ["VASP strained the relaxed crystal, in r²SCAN."], "by_quantity": ["bulk modulus: r²SCAN, Hill's mean"], "in_general": "The cell is strained slightly along each independent direction, its atoms are relaxed, and the elastic constants are read from the stresses, in the ground state's own method and magnetic order. The moduli are Hill's means for a dense polycrystal at 0 K. They say how a perfect crystal gives at first, and nothing of when it yields or breaks. Our DFT code, VASP or ABINIT gives the forces and stresses, and our own scripts fit the constants to them. Outside our DFT code they also relax the atoms, and they correct VASP's stress for its cutoff."}, "notes": ["VASP strained the relaxed crystal, in r²SCAN."], "caution": "Some of these results are doubtful; see the notes after them.", "values": {"bulk_modulus_in_GPa": 30, "shear_modulus_in_GPa": 21, "Young's_modulus_in_GPa": 51}, "structure": {"origin_choice": 2, "cell": {"a": 3.377, "b": 3.768, "c": 8.305}, "sites": [["Ti", "2a", 0.25, 0.25, 0.1162], ["O", "2b", 0.25, 0.75, 0.0547], ["Cl", "2b", 0.25, 0.75, 0.6778]], "relaxed_in": "r²SCAN", "starting_structure": "a measured one from the Crystallography Open Database"}, "notes_on_the_results": {"notes": ["Elastic constants in GPa (atoms relaxed under strains of about 1%, x along a and y in the plane of a and b, averaged over magnetic domains): C₁₁ = 82.1, C₁₂ = 25.3, C₁₃ = 10.1, C₂₂ = 208, C₂₃ = 8.8, C₃₃ = 17.5, C₄₄ = 6.3, C₅₅ = 8.4, C₆₆ = 48.4.", "A polycrystal, by Hill's mean: bulk modulus 30.3 GPa, shear modulus 21.0 GPa, Young's modulus 51.3 GPa, Poisson's ratio 0.22. The crystal is so anisotropic that the mean is only a rough guide, since Reuss's and Voigt's bounds put the bulk modulus between 16.6 and 44.0 GPa and the shear modulus between 11.9 and 30.2 GPa."]}, "run_times": {"this_calculation": ["The learned potential PET-OMat, finite-difference Hessian to precondition DFT's relaxation, 9 runs (12 atoms): 11 to 12 s each on 4 vCPUs (AMD EPYC), summing to 1.7 min.", "VASP, r²SCAN relaxation in a fixed cell for the elastic constants, 9 runs (12 atoms, 945 k-points, spin-polarised): from 45 min (2 steps) to 5.5 h (6 steps) on 32 vCPUs, summing to 24 h.", "VASP, r²SCAN single point for the elastic constants (12 atoms, 945 k-points, spin-polarised): 23 min on 32 vCPUs (AMD EPYC).", "Together these used 774 vCPU-hours."]}}